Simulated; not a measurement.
{"formula": "Pt2Si", "space_group": "I4/mmm", "property": "relaxed structure and ground state", "method": {"name": "r²SCAN-L", "program": "VASP 6.6.1", "in_general": "The crystal is relaxed with density functional theory in VASP, a plane-wave PAW code, using r²SCAN-L, a meta-GGA functional that takes the density's Laplacian in place of the orbitals' kinetic energy, with spin. DFT starts from a learned potential's guess (PET-MAD or PET-OMat) where that lies near the starting structure, and from the starting structure too where the guess goes far. A few collinear magnetic orders are tried wherever a moment survives, and the relaxation keeps the starting symmetry unless such an order lowers it. All this is at 0 K, for perfectly ordered crystals, without zero-point energy, spin–orbit coupling, a Hubbard U or long-range dispersion forces. VASP gives the energies, forces and stresses, and our own optimiser moves the atoms and the cell, with the stress corrected for the finite cutoff. With moments it converges badly in VASP at these settings. In our tests on 16 small magnets a tenth of its runs failed, and only four crystals had a result after four or more hours on 16 CPUs. Four elements that it doesn't take here converged in it to energies that seem too low by over 0.1 eV per atom, and a compound could do the same.", "caveats": ["In our tests this functional took one or more elements, which it isn't run on, to energies that seem too low by over 0.1 eV per atom. A compound could do the same."]}, "structure": {"cell": {"a": 3.965, "c": 6.019}, "sites": [["Pt", "4d", 0, 0.5, 0.25], ["Si", "2a", 0, 0, 0]], "relaxed_in": "r²SCAN-L", "starting_structure": "a measured one from the Crystallography Open Database", "before_relaxation": {"space_group": "I4/mmm", "cell": {"a": 3.948, "c": 5.963}, "sites": [["Pt", "4d", 0, 0.5, 0.25], ["Si", "2a", 0, 0, 0]]}}, "values": {"volume_Å3_per_atom": 15.77, "density_g_per_cm3": 14.68, "formation_energy_eV_per_atom": -0.64, "band_gap_eV": 0.0, "magnetic_order": "none"}, "measured": ["Measured at an unlisted temperature: a = 3.948 Å and c = 5.963 Å (Zeitschrift für Metallkunde 69, 524, 1978; COD 1539010). The relaxed volume is 1.8% larger."], "notes_on_the_results": {"notes": ["Relaxed Pt₂Si: space group I4/mmm, 3 atoms in the primitive cell, 15.77 Å³ per atom, 14.68 g/cm³", "Neighbours: Pt has 4 Si at 2.49 Å and 6 Pt (4 at 2.80 and 2 at 3.01 Å). Si has 8 Pt at 2.49 Å [cube]. The shortest Si–Si distance is 3.97 Å.", "Formation energy: −0.640 eV per atom, from fcc Pt (space group Fm-3m) and Si (space group Fd-3m).", "Magnetism: no moments. No lower state came from starting with parallel spins.", "Band gap (r²SCAN-L): none, so it is a metal. The density of states at the Fermi level, averaged over about 0.1 eV, is 0.24 per eV per atom."]}, "run_times": {"this_calculation": ["VASP, r²SCAN-L single point, 3 runs (3 atoms, light settings): from 26 s (8×8×8 k-mesh) to 76 s (8×8×8 k-mesh, spin-polarised) on 4 vCPUs, summing to 2.5 min.", "The learned potential PET-OMat, finite-difference Hessian to precondition DFT's relaxation, 2 runs (3 atoms): 9 s each on 4 vCPUs (AMD EPYC).", "VASP, r²SCAN-L relaxation (3 atoms, 432 k-points, 5 steps): 2.2 min on 4 vCPUs (Intel Xeon).", "VASP, r²SCAN-L relaxation (3 atoms, 2,400 k-points, 3 steps): 2.1 min on 16 vCPUs (AMD EPYC).", "VASP, r²SCAN-L single point with band energies (3 atoms, 10×10×10 k-mesh, bands at 215 k-points): 75 s on 4 vCPUs (Intel Xeon).", "Together these used 58 vCPU-minutes."]}}